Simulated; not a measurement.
{"title": "Diffusion of W through ScAl, by Al vacancies", "series": ["Guests in ScAl, on the Al site", "W in intermetallic compounds, on a host atom's site"], "method": "Plane-wave PAW DFT in our DFT code, in a neutral periodic cell of the ideal crystal, of fixed size, at 0 K, with no zero-point energy or spin–orbit coupling. The learned potential PET-OMat-S 1.0 proposed starting structures, and gives none of the values. r²SCAN relaxed them with quicker settings: a 2×2×2 k-mesh, a smearing of 0.2 eV, coarser grids, larger cores for a host's late metals, and plane waves that fade out around 390 eV. r²SCAN's energies are single points at those structures, on a 5×5×5 mesh (interpolated from a coarser one) with that cutoff at 390 eV and a search for lower electronic and magnetic states, and are extrapolated from a smearing of 0.1 eV to none. PBEsol, RPBE and optB86b-vdW gave single points on the coarse mesh, with spin only where r²SCAN has moments and with those structures stretched to each one's own lattice, and take r²SCAN's correction for the mesh.", "search": "The potential found 14 forms and tried 64 paths between them. r²SCAN then made 17 relaxations, screened the saddles that could matter by single points, and made 9 climbing-image elastic bands, from bent starts. No saddle's vibrations were calculated. The search allows one vacancy, within 6.1 Å of the guest, and at most one host atom on a wrong site, so it leaves out clusters of vacancies. This is diffusion through the perfect lattice, while in a real film grain boundaries are often much faster.", "definitions": "The migration barrier is the highest saddle of the lowest path found on which the guest can travel without end, over the defect's lowest form. The pair has to travel as a whole, so the vacancy must also get round the guest, or leave it and come back. A binding energy is positive where the two attract. The activation energies are the highest saddle over the lone guest on its site, with and without the cost of making the vacancy, and hold at low temperature while few guests are paired. But where a vacancy costs less than the binding energy, most guests on these sites are paired in equilibrium, so the one with equilibrium vacancies counts from the pair, and equals the migration barrier. Clusters aren't allowed for. A guest that prefers another sort of site has to pay that difference too. A removed host atom goes to a reservoir at either of two limits. Each is where the host meets that pure element (hexagonal close-packed Sc; face-centred cubic Al) or, if that comes first, where the other element's vacancies cost nothing. Each method has its own limits, which are named as in r²SCAN. These are outer bounds, which ignore antisites, the host's other compounds and any that the guest would form. A relaxation volume is by how much the defect would swell a free crystal, and directions are on the conventional cell's three axes.", "known_errors": "Against measurements, the main method's activation energies with equilibrium vacancies, taken at a pure element's chemical potential or midway between the two and not at these records' narrower limits, were 51% off on average (2.25 eV, and at worst 101% too high, for Mo in MoSi₂) for 10 cases in TiC, ZrC, NbC, NiAl, MoSi₂, TiSi₂, CoSi₂ and TiN, and 9 were too high. That misses our mark for the values. The other functionals erred alike. The cell's size and the search's limits explain a part. The rest, which wasn't tested, is probably that real samples are off stoichiometry, and diffuse by clusters of defects or along boundaries. So diffusion in a real film may be many decades faster. The barrier wasn't checked apart from the other terms. In tests, a final mesh 1.6 times as dense moved 9 barriers by 0.01 eV on average (0.4% of their size, and 0.03 eV at most), and 21 vacancies' formation energies by 0.03 eV on average (1.4% of their size, and 0.13 eV at most). Cells of twice the size moved 14 barriers by 0.09 eV on average (3.0% of their size, and 0.39 eV at most), and 12 vacancies' formation energies by 0.07 eV on average (2.3% of their size, and 0.29 eV at most). VASP in our DFT code's place moved 7 barriers by 0.01 eV on average (0.3% of their size, and 0.02 eV at most), and 4 vacancies' formation energies by 0.01 eV on average (0.3% of their size, and 0.02 eV at most). The search can miss a lower path or form. Of 53 routes that a test searched again, twice as hard and with other potentials, 4 ended with a saddle or a resting form over 0.1 eV lower, and 2 with one that much higher, by up to 23% of the barrier. Binding energies are less sure in proportion. The denser mesh moved 7 of them by 0.03 eV on average (9% of their size, and 0.06 eV at most), and the larger cells moved 10 by 0.04 eV (10%, and 0.14 eV at most).", "doubts": ["Some of these results are doubtful; see the notes after them."], "host": {"name": "ScAl", "structure": "CsCl type", "space_group": "Pm-3m (221)", "r²SCAN lattice constants, Å": [3.371, 3.371, 3.371], "r²SCAN bulk modulus, GPa": 81, "supercell": "108 sites, at least 14.3 Å from their images", "formation energy, eV per atom": {"r²SCAN": -0.49, "PBEsol": -0.47, "RPBE": -0.43, "optB86b-vdW": -0.48}, "r²SCAN mean Bader charges, e": {"Sc": 1.28, "Al": -1.28}, "r²SCAN chemical potentials, in eV from the pure elements'": {"Sc-rich": {"Sc": 0.0, "Al": -0.98}, "Al-rich": {"Sc": -0.98, "Al": 0.0}}}, "values": {"migration barrier, eV": {"r²SCAN": 2.95, "PBEsol": 2.83, "RPBE": 2.63, "optB86b-vdW": 2.81}, "vacancy's formation energy, eV": {"against pure Al": {"r²SCAN": 1.44, "PBEsol": 1.51, "RPBE": 1.24, "optB86b-vdW": 1.44}, "Sc-rich": {"r²SCAN": 0.45, "PBEsol": 0.58, "RPBE": 0.38, "optB86b-vdW": 0.49}, "Al-rich": {"r²SCAN": 1.44, "PBEsol": 1.51, "RPBE": 1.24, "optB86b-vdW": 1.44}}, "activation energy with equilibrium vacancies, eV": {"Sc-rich": {"r²SCAN": 3.56, "PBEsol": 3.56, "RPBE": 3.13, "optB86b-vdW": 3.45}, "Al-rich": {"r²SCAN": 4.54, "PBEsol": 4.5, "RPBE": 4.0, "optB86b-vdW": 4.4}}, "binding energy of the lowest pair, eV": {"r²SCAN": -0.16, "PBEsol": -0.15, "RPBE": -0.13, "optB86b-vdW": -0.15}, "activation energy at a fixed concentration of vacancies, eV": {"r²SCAN": 3.1, "PBEsol": 2.98, "RPBE": 2.76, "optB86b-vdW": 2.96}, "r²SCAN binding energy of a pair 5.84 Å apart, eV": -0.16, "the path's highest hop that moves the guest": {"in which": "the guest moves 2.71 Å", "its top over the lowest pair, eV": {"r²SCAN": 2.89, "PBEsol": 2.71, "RPBE": 2.51, "optB86b-vdW": 2.62}}, "directions": "That barrier is for travel in all three dimensions.", "agreement": "r²SCAN, PBEsol, RPBE and optB86b-vdW put the migration barrier from 2.63 to 2.95 eV, a spread of 11% of r²SCAN's value."}, "rates": {"about": "Each is log₁₀ of a rate in s⁻¹, as ν exp(−E/kT) with that functional's energy. ν is 2.3 THz, the frequency in a sine-shaped well of the limiting hop's r²SCAN height, length and mass. That leaves out the entropy and the number of equivalent hops, which can add two or more decades, and an error of 0.1 eV is 0.75 decades at 400 °C.", "one pair's passages over the highest saddle": {"100 °C": {"r²SCAN": -27.5, "PBEsol": -25.9, "RPBE": -23.1, "optB86b-vdW": -25.6}, "400 °C": {"r²SCAN": -9.7, "PBEsol": -8.8, "RPBE": -7.3, "optB86b-vdW": -8.7}, "800 °C": {"r²SCAN": -1.5, "PBEsol": -0.9, "RPBE": 0.0, "optB86b-vdW": -0.8}}}, "the lowest form, in r²SCAN": {"form": "The guest is on a site of Al, 0.01 Å from its centre. Empty site: Al (5.8 Å from the guest).", "guest's nearest atoms' distances, Å": {"Sc": [2.89, 2.89, 2.89, 2.89, 2.89, 2.89, 2.9, 2.99], "Al": [3.27, 3.27, 3.27, 3.28, 3.29, 3.29]}, "guest's Bader charge, e": -2.03, "guest's Bader volume, Å³": 30.4, "guest's moment, μB": 0.0, "relaxation volume, Å³": -3.7, "atoms around the guest (x y z from it, Å)": "Sc 1.67 -1.67 -1.66; Sc -1.66 -1.67 1.67; Sc 1.67 1.66 1.67; Sc -1.66 -1.68 -1.67; Sc -1.66 1.66 1.68; Sc 1.68 1.67 -1.67; Sc -1.68 1.68 -1.68; Sc 1.73 -1.73 1.73; Al -3.27 0.00 0.01; Al 0.01 3.27 0.01; Al 0.01 0.00 -3.27; Al 0.02 -3.28 0.02; Al 3.29 -0.02 0.02; Al 0.02 -0.02 3.29"}, "the highest saddle, in r²SCAN": {"on a hop in which": "an atom of Sc moves 3.47 Å", "that atom's nearest atoms' distances, Å": {"W": [2.71], "Sc": [2.93, 2.93, 3.1, 3.17], "Al": [2.99, 3.0, 3.34, 3.35]}, "guest's nearest atoms' distances, Å": {"Al": [2.56, 2.57, 2.8, 2.8, 2.84, 2.84], "Sc": [2.71, 2.84, 2.85, 3.15, 3.23]}, "guest's Bader charge, e": -2.81, "guest's Bader volume, Å³": 32.1, "guest's moment, μB": 0.17, "relaxation volume, Å³": 6.6, "atoms around the guest (x y z from it, Å)": "Al -1.22 1.88 1.23; Al -1.24 -1.87 1.25; Sc 1.89 -0.44 -1.88; Al -0.93 1.32 -2.29; Al 2.29 1.32 0.93; Al -0.93 -1.38 -2.30; Al 2.30 -1.38 0.93; Sc -2.79 -0.01 -0.54; Sc 0.55 -0.01 2.80; Sc 0.73 2.98 -0.72; Sc 0.66 -3.09 -0.65"}, "path": {"about": "Energies here are r²SCAN's with the quicker settings, over form A, which is the lowest with the final ones. These hops can be repeated without end, and each round advances the guest by 1.95 Å along [1 -1 -1] on average.", "forms": {"A": {"energy, eV": 0.0, "form": "The guest is on a site of Al, 0.01 Å from its centre. Empty site: Al (5.8 Å from the guest)."}, "B": {"energy, eV": 0.01, "form": "The guest is on a site of Al, 0.01 Å from its centre. Empty site: Al (4.8 Å from the guest)."}, "C": {"energy, eV": 0.14, "form": "The guest is on a site of Al, 0.12 Å from its centre. Empty site: Al (3.5 Å from the guest)."}, "D": {"energy, eV": 0.72, "form": "The guest is on a site of Al, 0.02 Å from its centre. Empty or shared sites: Sc (2.9 Å from the guest), Al (3.4 Å from the guest), Al (3.4 Å from the guest). An atom of Sc (2.9 Å from the guest) stands on a site of Al. An atom of Al (2.9 Å from the guest) lies off the sites, 2.78 Å from an atom of Sc. An atom of Al (2.9 Å from the guest) lies off the sites, 2.78 Å from an atom of Sc."}, "E": {"energy, eV": 2.23, "form": "The guest is on a site of Sc, 0.22 Å from its centre. Empty or shared site: Al (2.7 Å from the guest). An atom of Sc (2.8 Å from the guest) stands on a site of Al."}}, "hops": [{"from": "A", "to": "B", "in which": "an atom of Al moves 3.38 Å", "top, eV": 2.66}, {"from": "B", "to": "C", "in which": "an atom of Al moves 3.4 Å", "top, eV": 2.84}, {"from": "C", "to": "D", "in which": "an atom of Sc moves 2.03 Å", "top, eV": 0.89}, {"from": "D", "to": "E", "in which": "the guest moves 2.71 Å", "top, eV": 2.78}, {"from": "E", "to": "E", "in which": "an atom of Sc moves 3.47 Å", "top, eV": 2.85}, {"from": "E", "to": "D", "in which": "the guest moves 2.71 Å", "top, eV": 2.78}, {"from": "D", "to": "C", "in which": "an atom of Sc moves 2.03 Å", "top, eV": 0.89}, {"from": "C", "to": "B", "in which": "an atom of Al moves 3.4 Å", "top, eV": 2.84}, {"from": "B", "to": "A", "in which": "an atom of Al moves 3.38 Å", "top, eV": 2.66}]}, "notes_on_the_results": {"doubts": ["With the highest saddle the whole cell distorts (its far half by 0.13 Å), so that energy may depend much on the cell's size.", "A host atom's hop limits the path, and atoms can take wrong sites well under its top. Cycles with two host atoms on wrong sites weren't tried, so the barrier is an upper bound."]}, "run_times": ["r²SCAN relaxation of the perfect supercell, in our DFT code (108 atoms): 83 s on 16 vCPUs (AMD EPYC).", "r²SCAN single points at the full cutoff, on the fine mesh with a search for lower electronic states, and on the coarse mesh, in our DFT code, 7 runs (107 to 108 atoms): 24 to 39 s each on one H100.", "single points in PBEsol, RPBE, optB86b-vdW, in our DFT code, 4 runs (107 to 108 atoms): 12 to 35 s each on one H100.", "relaxations of a reference crystal or molecule in each functional, in our DFT code, 8 runs (1 to 2 atoms): 4 to 22 s each on 8 vCPUs (AMD EPYC, Intel Xeon).", "a search for forms and paths with the learned potential PET-OMat-S 1.0, which only proposes structures (107 atoms): 632 s on 8 vCPUs (Intel Xeon).", "a stretch of the search for the lowest path, which is many r²SCAN relaxations and elastic bands, in our DFT code (107 atoms): 585 s on one H100.", "a search for single sites' forms with the learned potential PET-OMat-S 1.0, which only proposes structures, 2 runs (107 to 108 atoms): 113 to 127 s each on 4 vCPUs (AMD EPYC, Intel Xeon).", "r²SCAN relaxations of one site, in our DFT code, 2 runs (107 to 108 atoms): 117 to 159 s each on 8 vCPUs (AMD EPYC, AMD EPYC 9755)."]}